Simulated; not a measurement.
{"formula": "Ba4SbPCl2", "space_group": "P2/m", "property": "spin–orbit splittings at the band edges", "method": {"name": "r²SCAN with spin–orbit coupling", "program": "our DFT code", "known_error": "In our tests on 11 semiconductors with no atom heavier than tellurium, r²SCAN's split-off energies were typically 5% under the measured ones (in Carrier and Wei, arXiv:cond-mat/0403409), while its gaps are usually too narrow, and its spin splittings have had only one test against measurement (Sakano et al., arXiv:1205.3005)."}, "notes": ["The bands, and so the gap, were made self-consistent with spin–orbit coupling, with no atom moved.", "The crystal has an inversion, which with time reversal keeps every level twofold, so no band's spins are split.", "The remaining notes are on the crystal's structure and ground state.", "Without spin–orbit coupling, a narrow gap in r²SCAN+rVV10 of a compound of Sb, Te, Hg or Tl can be too wide as well as too narrow."], "caution": "Some of these results are doubtful; see the notes after them.", "values": {"r²SCAN_gap_without_the_coupling_eV": 1.0, "r²SCAN_gap_with_the_coupling_eV": 0.95, "valence_top_at": "Γ", "conduction_bottom_at": "Γ", "valence_spin_splitting_meV": 0, "valence_spin_splitting_coefficient_α_eV_Å": 0, "conduction_spin_splitting_meV": 0, "conduction_spin_splitting_coefficient_α_eV_Å": 0}, "structure": {"cell": {"a": 7.905, "b": 4.801, "c": 8.346, "beta": 110.68}, "sites": [["Ba", "2m", 0.2343, 0, 0.7341], ["Ba", "2n", 0.239, 0.5, 0.2604], ["Sb", "1a", 0, 0, 0], ["P", "1f", 0, 0.5, 0.5], ["Cl", "1e", 0.5, 0.5, 0], ["Cl", "1g", 0.5, 0, 0.5]], "relaxed_in": "r²SCAN+rVV10", "starting_structure": "a calculated one from the Alexandria database"}, "ground_state": {"method": "r²SCAN+rVV10", "program": "our DFT code", "energy_above_hull_meV_per_atom": 55, "magnetic_order": "none"}, "repeats": [{"of": "a study of the band edges with spin–orbit coupling", "report": ["VASP calculated the crystal again in r²SCAN with spin–orbit coupling, self-consistently and with no atom moved. VASP's levels were taken at the k-points of our DFT code's edges. The bands without the coupling are our DFT code's.", "Band gap with the coupling: 0.95 eV, direct, at Γ.", "Without the coupling, the valence edge at Γ has three levels within 400 meV. With it, the second pair of levels there lies 294 meV lower than the first, and the third 505 meV lower. The closest fit to one threefold level has a split-off energy of 235 meV. That doesn't count as a value, since levels so far apart may be unrelated, and fit by chance.", "Without the coupling, the conduction edge isn't a threefold level that lies clear of the other bands, so it gets no split-off energy.", "The crystal has an inversion, which with time reversal keeps every level twofold, so no band's spins are split."]}], "notes_on_the_results": {"notes": ["Without the coupling, the valence edge at Γ has three levels within 400 meV. With it, the second pair of levels there lies 295 meV lower than the first, and the third 510 meV lower. The closest fit to one threefold level has a split-off energy of 241 meV. That doesn't count as a value, since levels so far apart may be unrelated, and fit by chance.", "Without the coupling, the conduction edge isn't a threefold level that lies clear of the other bands, so it gets no split-off energy."]}, "run_times": {"this_property": ["Our DFT code, r²SCAN single point, 2 runs (8 atoms): 6 s (32 k-points) and 17 s (140 k-points) on 4 vCPUs (Intel Xeon).", "Our DFT code, r²SCAN single point with band energies, 2 runs (8 atoms, 32 k-points): 14 s (bands at 26 k-points) and 25 s (bands at 88 k-points) on 4 vCPUs (Intel Xeon).", "Our DFT code, r²SCAN+SOC single point with band energies (8 atoms, 32 k-points, with a search for the band edges over many further k-points): 21 s on 16 vCPUs (Intel Xeon).", "Together these used 9.7 vCPU-minutes."]}}